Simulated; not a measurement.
{"formula": "C20H11ClN2O3", "space_group": "P-1", "property": "spin–orbit splittings at the band edges", "method": {"name": "r²SCAN with spin–orbit coupling", "program": "dft", "known_error": "In our tests on 11 semiconductors with no atom heavier than tellurium, r²SCAN's split-off energies were typically 5% under the measured ones (in Carrier and Wei, arXiv:cond-mat/0403409), while its gaps are usually too narrow, and its spin splittings have had only one test against measurement (Sakano et al., arXiv:1205.3005)."}, "notes": ["The bands, and so the gap, were made self-consistent with spin–orbit coupling, with no atom moved.", "The crystal has an inversion, which with time reversal keeps every level twofold, so no band's spins are split.", "Coordinates of k are in the reciprocal axes of the conventional cell."], "caution": "The crystal's structure or ground state is in some doubt; see the notes after the results.", "values": {"r²SCAN_gap_without_the_coupling_eV": 0.9, "r²SCAN_gap_with_the_coupling_eV": 0.9, "valence_top_at": "zone-boundary point k = (0.5, 0, −0.5)", "conduction_bottom_at": "zone-boundary point k = (0, 0.5, −0.5)", "valence_spin_splitting_meV": 0, "valence_spin_splitting_coefficient_α_eV_Å": 0, "conduction_spin_splitting_meV": 0, "conduction_spin_splitting_coefficient_α_eV_Å": 0}, "structure": {"cell": {"a": 8.155, "b": 9.118, "c": 10.852, "alpha": 92.99, "beta": 95.35, "gamma": 112.23}, "sites": [["C", "2i", 0.0128, 0.2439, 0.1587], ["C", "2i", 0.01, 0.7355, 0.1893], ["C", "2i", 0.052, 0.2362, 0.0287], ["C", "2i", 0.0472, 0.7242, 0.067], ["C", "2i", 0.1271, 0.2171, 0.785], ["C", "2i", 0.1305, 0.7028, 0.8147], ["C", "2i", 0.1393, 0.8679, 0.5192], ["C", "2i", 0.164, 0.6906, 0.6821], ["C", "2i", 0.1899, 0.1903, 0.0022], ["C", "2i", 0.187, 0.6667, 0.0387], ["C", "2i", 0.1966, 0.007, 0.4607], ["C", "2i", 0.2285, 0.1821, 0.8808], ["C", "2i", 0.221, 0.6604, 0.9071], ["C", "2i", 0.2351, 0.8493, 0.6265], ["C", "2i", 0.2826, 0.598, 0.6708], ["C", "2i", 0.2974, 0.5443, 0.5514], ["C", "2i", 0.352, 0.1334, 0.5106], ["C", "2i", 0.3828, 0.576, 0.7718], ["C", "2i", 0.393, 0.9771, 0.6723], ["C", "2i", 0.4515, 0.1189, 0.6168], ["H", "2i", 0.0144, 0.7704, 0.4842], ["H", "2i", 0.033, 0.6241, 0.6288], ["H", "2i", 0.0891, 0.7062, 0.2625], ["H", "2i", 0.1206, 0.02, 0.3779], ["H", "2i", 0.1581, 0.2089, 0.6905], ["H", "2i", 0.2654, 0.1625, 0.0784], ["H", "2i", 0.3381, 0.1489, 0.8605], ["H", "2i", 0.3948, 0.2435, 0.4669], ["H", "2i", 0.4387, 0.5111, 0.1511], ["H", "2i", 0.4264, 0.784, 0.3435], ["H", "2i", 0.4325, 0.4874, 0.3083], ["O", "2i", 0.0961, 0.2072, 0.2428], ["O", "2i", 0.2701, 0.6224, 0.1181], ["O", "2i", 0.3536, 0.6083, 0.8905], ["N", "2i", 0.303, 0.5016, 0.4495], ["N", "2i", 0.4889, 0.4794, 0.2295], ["Cl", "2i", 0.4729, 0.0358, 0.1967]], "relaxed_in": "r²SCAN+rVV10", "starting_structure": "a measured one from the Crystallography Open Database"}, "ground_state": {"method": "r²SCAN+rVV10", "program": "dft", "energy_above_hull_meV_per_atom": 311, "magnetic_order": "none"}, "notes_on_the_results": {"notes": ["Without the coupling, neither edge is a threefold level that lies clear of the other bands, so no split-off energy is given.", "The remaining notes are on the crystal's structure and ground state.", "Its volume ends 7% smaller than in the measured structure from which it began. The calculation leaves out thermal and zero-point expansion.", "In our tests on crystals of molecules, so narrow a gap in r²SCAN+rVV10 was typically 25 to 40% narrower than HSE06's, which may itself be too narrow."]}, "run_times": {"this_property": ["r²SCAN single point, 2 runs (74 atoms): 13 s (18 k-points) and 38 s (60 k-points) on 16 vCPUs (Intel Xeon).", "r²SCAN single point with band energies, 2 runs (74 atoms, 40 k-points): 58 s (bands at 52 k-points) and 1.8 min (bands at 118 k-points) on 16 vCPUs (Intel Xeon).", "r²SCAN+SOC single point with band energies (74 atoms, 24 k-points, with a search for the band edges over many further k-points): 1.8 min on 16 vCPUs (Intel Xeon).", "Together these used 86 vCPU-minutes."]}}